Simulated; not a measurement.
{"formula": "Rb2KPaSe4", "space_group": "P2/m", "property": "effective masses", "method": {"name": "r²SCAN+rVV10 without spin–orbit coupling or phonons, as the bare bands' conductivity masses, averaged over each edge's carriers at 300 K", "program": "The DFT code and BoltzTraP2 26.3.1"}, "notes": ["A carrier's mass is the harmonic mean over directions.", "The distance to the next band is the least at one k-point, among the states within 0.1 eV of the edge.", "Values are capped at 50 mₑ. A heavier mass is only rough, and the interpolation's noise can make it far too light.", "In reality an actinide's 5f bands are much changed by spin–orbit coupling and by correlation, which are left out, so the figures for any edge that is made of them are only a rough guide.", "Coordinates of k are in the reciprocal axes of the conventional cell.", "The remaining notes are on the crystal's structure and ground state.", "Few compounds of Pa have been made, so a missing competing phase is likelier than usual.", "The gap in r²SCAN+rVV10 is typically 20 to 30% too narrow, by our tests.", "With spin–orbit coupling a gap in r²SCAN+rVV10 is usually too narrow, so it needn't be nearer the real one than the gap without."], "caution": "Some of these results are doubtful; see the notes after them.", "structure": {"cell": {"a": 7.877, "b": 4.364, "c": 8.149, "beta": 107.56}, "sites": [["Rb", "1a", 0, 0, 0], ["Rb", "1e", 0.5, 0.5, 0], ["K", "1f", 0, 0.5, 0.5], ["Pa", "1g", 0.5, 0, 0.5], ["Se", "2m", 0.286, 0, 0.7016], ["Se", "2n", 0.2985, 0.5, 0.3043]], "relaxed_in": "r²SCAN+rVV10", "starting_structure": "a calculated one from the Alexandria database"}, "values": {"electron_mass_mₑ": 8.1, "electron_masses_by_direction_mₑ": {"along b": 2.8, "along [101]": "over 50", "at 2° from [10−1]": "over 50"}, "electron_density_of_states_mass_mₑ": 18, "effective_density_of_conduction_states_at_300_K_per_cm3": 1.9e+21, "conduction_bottom_at": "zone-boundary point k = (0.5, 0.5, 0)", "distance_to_the_next_conduction_band_eV": 0.0, "hole_mass_mₑ": 1.3, "hole_masses_by_direction_mₑ": {"along b": 1.1, "at 9° from the normal to the ab plane": 1.3, "at 9° from a": 1.8}, "hole_density_of_states_mass_mₑ": 1.3, "effective_density_of_valence_states_at_300_K_per_cm3": 3.6e+19, "valence_top_at": "zone-boundary point k = (0.5, 0, −0.5)", "distance_to_the_next_valence_band_eV": 0.25}, "ground_state": {"method": "r²SCAN+rVV10", "program": "dft", "energy_above_hull_meV_per_atom": 27, "magnetic_order": "none"}, "notes_on_the_results": {"notes": ["Electrons, whose edge lies at the zone-boundary point k = (0.5, 0.5, 0): 2.84 mₑ along b, 62 along [101] and over 2500 at 2° from [10−1], with a harmonic mean of 8.14. Their density-of-states mass, with all bands and valleys, is 18.1 mₑ. Two bands meet at the edge, to within 5 meV."], "on_the_method": {"known_error": "We have no test on bands as narrow as its electrons', whose masses depend strongly on the functional, and whose real carriers often hop as small polarons."}}, "run_times": {"this_property": ["r²SCAN+rVV10 single point with band energies, 5 runs (8 atoms, 36 k-points): from 6 s (bands at 63 k-points) to 18 s (bands at 320 k-points) on 16 vCPUs, summing to 46 s.", "BoltzTraP2, band interpolation and Boltzmann transport (8 atoms, 7 bands, 419 irreducible k-points): 5 s on 4 vCPUs (AMD EPYC).", "Together these used 13 vCPU-minutes."]}}